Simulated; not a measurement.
{"formula": "Co2Sn3", "space_group": "P6_3/mmc", "property": "altermagnetism and spin splitting", "method": {"name": "r²SCAN", "program": "dft", "known_error": "Its classing of a given order agreed with a second analysis for all 137 antiferromagnets in our tests, so it is as sure as the calculated order and structure."}, "notes": ["The values leave out spin–orbit coupling.", "The remaining notes are on the crystal's structure and ground state.", "r²SCAN puts the magnetic metals Cr, Fe and Co too low in energy beside many of their compounds, so one that has been made can seem unstable, most of all where that element is among its competing phases. r²SCAN puts grey tin, the reference for Sn, about 0.1 eV per atom too far below white tin, the metal (against the real difference in Mehl et al., arXiv:2010.07168). So a metal's formation energy can be about 0.1 eV too high for each Sn atom, as our fit to measured intermetallics also finds, with a wide scatter. That changes its energy above the hull only where elemental Sn is a competing phase.", "r²SCAN can give a metal moments that are too large, or that the real one lacks, and can choose the wrong order."], "values": {"is_altermagnet": false, "largest_spin_moment_within_a_sphere_μB": 1.09}, "structure": {"cell": {"a": 4.19, "c": 12.395}, "sites": [["Co", "4f", "1/3", "2/3", 0.1556], ["Sn", "2b", 0, 0, 0.25], ["Sn", "4f", "1/3", "2/3", 0.5701]], "relaxed_in": "r²SCAN", "starting_structure": "a calculated one from the Alexandria database"}, "ground_state": {"method": "r²SCAN", "program": "dft", "energy_above_hull_meV_per_atom": 89, "magnetic_order": "antiferromagnetic"}, "notes_on_the_results": {"notes": ["In the calculated order, spins are parallel out to 4.19 Å, and opposed in all of the Co–Co pairs at 4.55 Å and in none at 4.80 Å. The real crystal's pattern can be another.", "It isn't an altermagnet, since an inversion takes one spin's atoms to the other's, which makes the two spins' bands the same at every k-point. None of the orders that were searched is one."]}}